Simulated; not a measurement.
{"material": "amorphous B₅₆La₃₇Si₇ oxynitride with 30% N", "nominal_atomic_percent": {"B": 23.99, "La": 15.85, "N": 17.15, "O": 40.02, "Si": 3.0}, "how_its_cells_were_made": "The learned potential PET-MAD-S 1.6 cooled 6 melts of about 98 atoms (starting temperature 3700 to 4400 K) at 100 to 120 K/ps, with its pressure corrected to DFT's, to 45% of their starting temperature, and then to 300 K in a few ps. VASP, in r²SCAN+rVV10 without spin, then relaxed each glass's atoms and volume at 0 K. Springs kept the hot anions from pairing. So fast a quench leaves more disorder than a real glass has, and the composition may really crystallise or unmix.", "caution": "Some of these results are doubtful; see the notes after them.", "cell": "Number 6 of 6. One cell's values scatter about the glass's.", "atoms_in_the_cell": {"B": 23, "La": 16, "N": 17, "O": 39, "Si": 3}, "structure": {"method": "A learned potential's quench, last relaxed in r²SCAN+rVV10 by our DFT code.", "cubic_cell_side_angstrom": 10.779, "positions_angstrom": {"B": [[10.18, 1.96, 7.77], [5.9, 1.72, 7.77], [9.23, 9.1, 3.03], [6.77, 5.89, 3.47], [4.56, 8.64, 1.84], [10.47, 5.68, 1.73], [0.31, 0.95, 1.0], [8.07, 6.14, 8.07], [6.09, 6.61, 1.3], [2.96, 2.57, 3.4], [7.05, 0.9, 3.7], [8.0, 4.75, 1.62], [2.56, 4.5, 8.58], [8.42, 9.36, 0.51], [4.28, 3.31, 7.16], [5.66, 9.94, 7.98], [6.89, 9.45, 4.18], [6.86, 6.28, 9.58], [6.81, 2.45, 1.58], [0.85, 0.81, 5.29], [1.29, 9.5, 9.28], [7.5, 8.52, 9.19], [6.46, 4.09, 7.67]], "La": [[1.71, 3.88, 0.47], [5.99, 6.79, 6.08], [9.97, 6.63, 4.65], [3.87, 7.67, 9.83], [4.0, 10.03, 4.96], [0.91, 8.4, 1.38], [5.2, 3.94, 10.53], [3.41, 6.07, 2.97], [8.23, 10.24, 6.56], [7.93, 1.42, 9.93], [9.56, 2.67, 2.97], [5.57, 3.05, 4.68], [1.28, 3.61, 5.99], [10.75, 6.61, 8.84], [2.86, 1.01, 8.23], [3.66, 0.61, 1.22]], "N": [[6.38, 0.38, 8.08], [8.05, 7.15, 9.17], [7.0, 5.76, 2.04], [9.01, 9.39, 1.67], [9.35, 4.91, 2.12], [6.46, 2.85, 8.5], [10.26, 1.92, 0.66], [7.12, 2.1, 2.95], [7.51, 3.54, 0.97], [5.98, 6.41, 10.63], [4.79, 1.97, 6.82], [2.99, 3.51, 7.63], [6.84, 5.41, 8.37], [5.24, 7.43, 2.12], [6.23, 9.04, 5.32], [9.05, 5.83, 7.13], [7.86, 9.54, 10.09]], "O": [[0.34, 8.71, 9.83], [9.33, 0.95, 8.08], [0.72, 1.88, 7.66], [3.6, 9.16, 2.78], [1.34, 6.04, 5.72], [10.43, 8.6, 3.43], [3.77, 7.15, 5.53], [1.77, 8.66, 5.72], [9.68, 4.19, 5.09], [10.71, 6.09, 0.42], [10.72, 10.58, 5.68], [1.16, 9.94, 7.95], [5.61, 5.35, 4.05], [10.1, 8.36, 6.79], [1.19, 4.62, 8.75], [0.31, 1.86, 4.63], [2.27, 7.25, 7.89], [9.62, 3.23, 7.53], [3.38, 5.13, 9.48], [7.64, 6.43, 4.37], [4.36, 9.71, 7.67], [3.15, 2.19, 10.34], [2.02, 2.53, 2.43], [6.48, 8.73, 8.21], [3.95, 1.55, 3.48], [3.74, 4.43, 1.48], [3.1, 3.62, 4.32], [7.53, 1.02, 4.98], [8.28, 9.17, 4.06], [7.3, 3.93, 6.39], [2.41, 9.91, 9.94], [6.42, 10.49, 3.31], [2.15, 0.71, 5.65], [5.13, 4.41, 6.99], [4.68, 9.35, 0.65], [1.12, 0.05, 1.43], [5.94, 1.72, 0.76], [0.7, 5.98, 2.68], [2.64, 7.13, 0.8]], "Si": [[8.89, 4.25, 6.5], [0.55, 9.36, 6.56], [2.34, 7.19, 6.29]]}}, "density": {"method": "The volume that VASP's r²SCAN+rVV10 gave after the learned potential's quench.", "known_error": "It was 4% from the measured density (root mean square) in 45 oxide glasses and dense films.", "g_per_cm3": 4.53}, "thermal_conductivity": {"method": "Calculated by the harmonic theory of Allen and Feldman, in r²SCAN+rVV10 without spin, by our plane-wave PAW DFT code. That relaxed the cell's atoms again at its volume, to 0.003 eV/Å, and found its force constants by perturbation theory, at 500 eV and Γ. They were interpolated to 4×4×4 wavevectors, with the long-ranged forces of the Born charges. A mode's diffusivity sums its couplings to the others by the heat flux, and we gave that sum's delta function a Gaussian's standard deviation of 1.4 meV, which is four spacings of the lower half of the modes. The modes have Bose–Einstein statistics, and the structure is frozen at every temperature. Anharmonicity, the long free paths of sound waves, any electrons' heat and a film's interfaces are left out.", "known_error": "It usually reads low, and it failed its check on films. For about 55 bulk oxide glasses at room temperature, it gave a median 0.8 of the measured value, and 0.65 to 1.1 for eight in ten. About a quarter of those were measured as diffusivities, which we multiplied by our own heat capacities. For 19 oxide and nitride films the median was 0.8 too, but that range was 0.5 to 1.6, and it predicted the changes between one laboratory's films no better than assuming none. In–Zn and In–Ga–Zn oxides read 0.45 to 0.75, and no oxide of Hf or Zr could be checked. Other temperatures are nearly unchecked, and the cold values can be much lower still, as Si₃N₄'s was at 100 K.", "cautions": ["Some of these results are doubtful; see the notes after them."], "at_300_k_w_per_m_k": 0.573, "along_x_y_and_z_at_300_k_w_per_m_k": [0.558, 0.64, 0.521], "by_temperature_w_per_m_k": {"100 K": 0.337, "150 K": 0.432, "200 K": 0.495, "250 K": 0.539, "300 K": 0.573, "400 K": 0.622, "500 K": 0.654, "600 K": 0.677}, "notes_on_the_results": {"cautions": ["In this cell, some interpolated modes away from Γ are imaginary, and are left out."]}}, "dielectric_response": {"method": "Perturbation theory in r²SCAN+rVV10 by our DFT code, on a shifted 2×2×2 mesh, with the ions' part from the harmonic modes at Γ. One soft mode can dominate that part in a cell.", "known_error": "These weren't themselves checked against measurements. In 356 oxide cells both constants were a median 2% above those of a method in VASP, whose static constant erred by about 25% against measured oxides. That one was 1.6 to 1.8 times too high for five of nine films with much La or Zr, and only 0.4 to 0.6 of the four highest measured constants, those of Nb₂O₅, SrTa₂O₆, LaLuO₃ and a bismuth borate.", "electronic_dielectric_constant": 3.78, "static_dielectric_constant": 14.6, "mean_born_charges_e": {"B": 2.08, "La": 4.05, "N": -2.37, "O": -2.11, "Si": 3.34}}, "notes_on_the_results": {"caution": ["In this cell, as last relaxed in r²SCAN+rVV10 by our DFT code, boron has only two neighbours within 2 Å at 2 of 23 sites. The learned potential's fast quench often leaves such atoms, which a real glass needn't have. In r²SCAN+rVV10, cells with them typically have a harmonic mode at 1,800 to 2,100 cm⁻¹, which cells without them lack."]}, "run_times": ["r²SCAN+rVV10 relaxation, perturbation theory with a field and Allen–Feldman sums in our DFT code (98 atoms): 412 s on 16 vCPUs (AMD EPYC)."]}